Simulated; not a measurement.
{"series": "Guests put into the same voids of amorphous Ti₄₇N₃₃O₂₀, in which only the guest changes", "guest": "Mo", "host": "amorphous Ti₄₇N₃₃O₂₀", "what": "One extra Mo atom, put in turn into each cell's roomiest void and the roomiest that lies 4.5 Å or more from that, and the lowest way that was found out of the place in which it comes to rest. That can be the site of a host atom, which it has pushed away. These are single hops, often uphill or with neighbours moving too, and not a path across the film.", "method": "Plane-wave PAW DFT in our DFT code, in neutral cells at the host's own lattice, with a Gaussian smearing of 0.1 eV and no vibrational terms. r²SCAN relaxed the atoms to about 0.025 eV/Å, and ran climbing-image elastic bands to 0.06, at the one k-point (¼, ¼, ¼) and without the program's default test that a top has only one unstable direction. Its energies are single points with a search for lower electronic states, on a shifted 2×2×2 mesh, with a smooth cutoff centred on 540 eV, and are extrapolated to no smearing. PBEsol and RPBE have the same structures, scaled to the host's volume in that functional, with no relaxation or search of their own, so a very low barrier can come out negative. They start from r²SCAN's state, or for a foreign guest from V to Ni afresh, with a moment on it.", "search": "The learned potential PET-MAD-S 1.6 let the guest fall, up to six times, to any lower state that it found within 2 Å or behind a barrier under 0.3 eV. It then pulled it in up to 16 directions until it rested in a well 2 Å or more away, and relaxed up to six of those paths. r²SCAN ran up to four of the lowest. From r²SCAN's start, another learned potential then made bands to up to 32 points around the guest, and r²SCAN ran up to three of the lowest. Where r²SCAN met a lower start, both searches proposed again from there, for up to six rounds in all. r²SCAN's lowest band from the last start that moves the guest 1.8 Å or more is given, with any that ends in a well preferred. In 2 of the voids a like guest's result pointed to a much lower path or site, so its path, or its whole structure with this guest in its place, was tried too, with more rounds from any lower start. ", "definitions": "The solution energy is the cell's with the guest, less the host's and that of an atom of the guest's element. Where the host relaxed to a lower state once the guest was taken out, that state is the reference (host_settled_by_eV). The barrier is the path's top over its start, and the top over the element is the sum of those two. Any settling of the glass along the path counts in its top and end. Where the guest's resting place includes the chief moves of a still lower state, which the same cell reached once a guest was taken out in another run, that one is the reference (host_settled_in_another_run_by_eV). An element's reference is its crystal, relaxed in each functional: body-centred cubic Mo. A rate is (kT/h) exp(−barrier/kT), with that prefactor assumed, for a guest that is already at the start. It ignores the hop back, and so is no rate of diffusion. Neighbours lie within 0.45 Å of the sum of the two covalent radii. Charges and volumes are Bader's, and are null where the program warned of unstable basins at or beside the guest, and for Be, whose charges proved erratic. Moments are Hirshfeld's, and in a host that is otherwise no magnet a small one on the cell alone may be an artefact. atoms_near lists those within 3.6 Å of the guest, by their x, y and z from it in Å. band is at the one k-point, and gives each image's distance of the guest from its start in Å, and its energy in eV. Of the other bands, an unfinished one was usually stopped as too high, so its top is no saddle, and one to no well ends under 0.05 eV below its top. band's_warnings are the program's own codes. estimated_change_at_a_relaxed_volume_eV comes from the pressures and the bulk modulus, and isn't included in any value.", "lab_check": "This missed its check. It rests on three loose measurements of Cu's activation energy, with a mark of 25% on average. The last probably includes the energy of solution, and our mean top over the element is 58% under it. We found no value that we could use for amorphous Ta–N, Ta–Si–N, Ti–Si–N, W–N or a carbide. In 32 scored cases in metallic glasses the same barrier was on average 53% off, and too low in all. So these single hops' barriers and rates shouldn't be taken for those of long-range diffusion. No solution energy was checked.", "known_errors": "Sites differ, so in nitrides and carbides a case's mean solution energy has a standard error of about 0.24 eV (34% of its typical size), and its mean barrier one of 0.23 eV (18%). In other hosts those are 0.16 eV (26%) and 0.18 eV (16%). A missed path leaves a barrier too high, and a missed site leaves a solution energy too high and usually its barrier too low. A settling of the glass that no run exposed counts as binding, and leaves a solution energy too low. The later rounds of the search lowered the first round's top by over 0.1 eV in 161 of 791 voids. In 5% of hops the motion across the top is chiefly the host's, so the barrier of the guest's own step may differ. In 15 cases, a search twice as hard from another seed moved 90 solution energies by a mean of 0.24 eV (31% of their mean size): 22 down and 14 up by over 0.1 eV, and at worst by 2.0. It moved 88 barriers by a mean of 0.29 eV (22% of their mean size): 22 down and 24 up by over 0.1 eV, and at worst by 2.5. It moved those 15 cases' mean barriers by a mean of 0.16 eV (12% of their mean size). Going from the one k-point to the mesh moved 1309 barriers of voids and vacancies by a mean of 0.05 eV (5% of their mean size), and a 3×3×3 mesh then moved 16 voids' barriers by a mean of 0.02 eV (1% of their mean size). VASP's r²SCAN, on the same structures, differed from 23 barriers by a mean of 0.005 eV (0.5% of their mean size). The test of a top's order left 13 voids' barriers unchanged, 12 of them in metallic glasses. Three more, in trial cells of nitrides, gave no comparison, as the repeat found a lower start. No larger cell was tried.", "the_host": {"cells": "3 periodic cells with no surface, chosen from four or five for a low energy and no strong Bragg peak, though so small a cell can be partly ordered or demixed. Learned potentials quenched them from the melt (NEP89, under 1 GPa, at about 400 K/ps; PET-MAD-S 1.6 at about 700 K/ps), with springs to keep hot anions from pairing. The learned PET-MAD-S 1.6 annealed each briefly and kept whichever of 400 or more local disturbances, swaps of unlike atoms among them, lowered it, and r²SCAN relaxed it to about zero stress. Such a glass can still settle further, and a deposited film can be more porous, less pure or crystalline.", "atoms_in_a_cell": {"N": 40, "O": 24, "Ti": 56}, "in_r²SCAN_without_spin": {"density_g_cm3": 4.66, "one_cell's_rough_bulk_modulus_GPa": 180, "states_at_the_Fermi_level_per_eV_and_atom": 0.39, "mean_Bader_charges_e": {"N": -1.72, "O": -1.32, "Ti": 1.79}}}, "over_the_voids": {"solution_energy_eV": {"count": 6, "mean": {"r²SCAN": 1.41, "PBEsol": 1.01, "RPBE": 1.65}, "r²SCAN's_range": [0.35, 2.38], "r²SCAN's_standard_error": 0.37, "methods'_agreement_beyond_0.05_eV": {"on_each_member's_sign": {"agree": 5, "disagree": 1}, "on_each_pair's_order": {"agree": 12, "disagree": 0, "too_close_to_tell": 3}}}, "barrier_eV": {"count": 6, "mean": {"r²SCAN": 1.58, "PBEsol": 1.52, "RPBE": 1.41}, "r²SCAN's_range": [1.07, 2.01], "r²SCAN's_standard_error": 0.14, "methods'_agreement_beyond_0.05_eV": {"on_each_member's_sign": {"agree": 6, "disagree": 0}, "on_each_pair's_order": {"agree": 12, "disagree": 1, "too_close_to_tell": 2}}}, "top_over_the_element_eV": {"count": 6, "mean": {"r²SCAN": 2.99, "PBEsol": 2.53, "RPBE": 3.06}, "r²SCAN's_range": [4.33], "r²SCAN's_standard_error": 0.38, "methods'_agreement_beyond_0.05_eV": {"on_each_member's_sign": {"agree": 6, "disagree": 0}, "on_each_pair's_order": {"agree": 14, "disagree": 1}}}}, "voids": [{"cell": 1, "solution_energy_eV": {"r²SCAN": 0.35, "PBEsol": -0.34}, "barrier_eV": {"r²SCAN": 1.8, "PBEsol": 1.65, "RPBE": 1.65}, "top_over_the_element_eV": {"r²SCAN": 2.15, "PBEsol": 1.31, "RPBE": 2.29}, "end_over_start_eV": {"r²SCAN": 1.31, "PBEsol": 1.18, "RPBE": 1.27}, "log10_of_the_hop's_rate_per_s": {"100 °C": {"r²SCAN": -11.5, "PBEsol": -9.4, "RPBE": -9.4, "spread": 2.1}, "400 °C": {"r²SCAN": -0.4, "PBEsol": 0.8, "RPBE": 0.8, "spread": 1.2}}, "host_settled_in_another_run_by_eV": {"r²SCAN": 0.27}, "in_r²SCAN": {"start's_distance_from_the_void_Å": 0.6, "at_the_start": {"neighbours": {"N": {"count": 4, "shortest_Å": 2.09, "mean_Å": 2.18}, "O": {"count": 1, "shortest_Å": 2.16, "mean_Å": 2.16}, "Ti": {"count": 9, "shortest_Å": 2.64, "mean_Å": 2.94}}, "charge_e": 0.85, "volume_Å³": 15.4, "moment_μB": 0.0, "cell's_moment_μB": 1.3, "atoms_near": "N -1.33 1.18 1.10; O -0.76 1.40 -1.46; N -1.06 -1.59 -1.01; N 0.27 -1.01 1.95; N 1.31 -0.46 -1.79; Ti 1.44 1.53 -1.59; Ti -0.73 -2.50 0.86; Ti 0.95 -2.35 -1.26; Ti -1.65 -0.16 -2.33; Ti -0.67 0.53 2.76; Ti -0.58 2.96 0.10; Ti 2.98 -0.58 -0.58; Ti 2.50 1.26 1.43; O 1.03 1.56 2.67; Ti 2.00 -1.92 1.73; N 1.21 -3.27 0.59; N 3.07 1.80 -0.42; N 3.30 -0.63 1.24"}, "host_atoms_displaced_over_1_Å_at_the_start": {"N": 2, "Ti": 1}, "rise_in_the_cell's_pressure_on_insertion_GPa": -0.73, "estimated_change_at_a_relaxed_volume_eV": {"solution_energy": -0.04, "barrier": 0.03}, "at_the_top": {"neighbours": {"N": {"count": 4, "shortest_Å": 2.06, "mean_Å": 2.21}, "O": {"count": 1, "shortest_Å": 2.01, "mean_Å": 2.01}, "Ti": {"count": 8, "shortest_Å": 2.52, "mean_Å": 3.02}}, "charge_e": 1.22, "volume_Å³": 14.8, "moment_μB": 0.2, "cell's_moment_μB": 1.6, "atoms_near": "O 0.27 1.29 -1.51; N -0.56 1.77 0.89; N 0.96 -0.91 1.61; N -0.21 -1.59 -1.40; Ti 0.14 -2.46 0.55; N -1.71 -1.69 0.94; Ti 0.23 0.93 2.47; Ti -0.74 0.07 -2.69; Ti -2.21 -1.55 -0.93; Ti 1.73 -2.04 -1.74; Ti 0.11 3.23 -0.55; Ti -2.42 2.24 0.21; N -2.63 0.22 -2.03; O 1.99 1.67 2.13; O -3.20 0.52 0.92; N 2.10 -0.37 -2.80; Ti 2.84 -1.79 1.21"}, "moving_most_across_the_top": "the guest", "at_the_end": {"neighbours": {"N": {"count": 4, "shortest_Å": 2.13, "mean_Å": 2.24}, "O": {"count": 2, "shortest_Å": 2.17, "mean_Å": 2.18}, "Ti": {"count": 8, "shortest_Å": 2.59, "mean_Å": 2.84}}, "charge_e": 1.11, "volume_Å³": 13.4, "moment_μB": 0.0, "cell's_moment_μB": 0.5}, "jump_Å": 2.06, "neighbours_left_behind": 7, "other_atoms_that_moved_over_1_Å": ["N 1.8"], "band": [[0.0, 0.0], [0.0, 0.06], [0.0, 0.26], [0.1, 0.22], [0.1, 0.47], [0.3, 0.78], [0.5, 1.13], [1.0, 1.79], [1.5, 1.62], [1.8, 1.45], [2.1, 1.33]], "other_bands'_tops_eV": ["2.53", "2.57", "2.84", "2.41 (to no well)", "3.03 (unfinished)", "3.06 (unfinished)", "3.35 (unfinished)"], "moved_with_spin": false, "rise_in_the_cell's_pressure_from_start_to_top_GPa": 0.39}}, {"cell": 1, "doubts": ["Some of these results are doubtful; see the notes after them."], "solution_energy_eV": {"PBEsol": 0.36, "RPBE": 1.05}, "barrier_eV": {"r²SCAN": 1.26, "PBEsol": 1.19, "RPBE": 0.95}, "top_over_the_element_eV": {"PBEsol": 1.54, "RPBE": 2.0}, "end_over_start_eV": {"r²SCAN": 1.14, "PBEsol": 1.07, "RPBE": 0.83}, "log10_of_the_hop's_rate_per_s": {"100 °C": {"r²SCAN": -4.1, "PBEsol": -3.1, "RPBE": 0.1, "spread": 4.2}, "400 °C": {"r²SCAN": 3.7, "PBEsol": 4.3, "RPBE": 6.1, "spread": 2.4}}, "host_settled_by_eV": {"r²SCAN": 0.32}, "in_r²SCAN": {"start's_distance_from_the_void_Å": 2.5, "at_the_start": {"neighbours": {"N": {"count": 4, "shortest_Å": 2.09, "mean_Å": 2.26}, "O": {"count": 1, "shortest_Å": 2.13, "mean_Å": 2.13}, "Ti": {"count": 7, "shortest_Å": 2.5, "mean_Å": 2.93}}, "charge_e": 0.94, "volume_Å³": 17.2, "moment_μB": 0.0}, "host_atoms_displaced_over_1_Å_at_the_start": {"N": 6, "O": 1, "Ti": 4}, "rise_in_the_cell's_pressure_on_insertion_GPa": 0.35, "estimated_change_at_a_relaxed_volume_eV": {"solution_energy": 0.05, "barrier": 0.11}, "at_the_top": {"neighbours": {"N": {"count": 2, "shortest_Å": 2.01, "mean_Å": 2.3}, "O": {"count": 3, "shortest_Å": 2.02, "mean_Å": 2.13}, "Ti": {"count": 8, "shortest_Å": 2.67, "mean_Å": 2.97}}, "charge_e": 0.94, "volume_Å³": 16.4, "moment_μB": 0.0, "atoms_near": "N 1.09 0.58 -1.59; O -0.55 1.19 1.54; O -0.98 -1.41 -1.23; O 1.59 -0.21 1.57; N -1.55 1.32 -1.60; Ti -2.04 1.70 0.29; Ti 0.32 2.49 -1.15; Ti -2.63 -0.98 -0.24; Ti 1.39 1.73 1.75; Ti -0.75 0.07 -2.89; Ti -1.58 0.07 2.68; Ti -0.81 -3.05 0.17; N 2.21 2.44 0.19; N 0.58 -2.94 1.51; N -3.09 0.27 1.39; Ti 3.23 0.99 -0.80; O -1.05 3.35 0.21"}, "moving_most_across_the_top": "the guest", "at_the_end": {"neighbours": {"N": {"count": 2, "shortest_Å": 2.02, "mean_Å": 2.13}, "O": {"count": 3, "shortest_Å": 2.02, "mean_Å": 2.23}, "Ti": {"count": 7, "shortest_Å": 2.57, "mean_Å": 2.86}}, "charge_e": 0.92, "volume_Å³": 16.1, "moment_μB": 0.0}, "jump_Å": 2.56, "neighbours_left_behind": 7, "other_atoms_that_moved_over_1_Å": ["Ti 1.2", "N 1.2", "O 1.1"], "band": [[0.0, 0.0], [0.2, 0.17], [0.5, 0.26], [0.8, 0.26], [1.2, 0.6], [1.6, 0.53], [1.8, 0.08], [1.8, 0.24], [2.1, 1.0], [2.5, 1.16], [2.6, 1.06]], "other_bands'_tops_eV": ["1.67", "1.67 (unfinished)", "1.87 (unfinished)", "2.24 (unfinished)", "2.40 (unfinished)"], "moved_with_spin": false, "rise_in_the_cell's_pressure_from_start_to_top_GPa": 1.02}, "notes_on_the_results": {"doubts": ["The host settled by 0.3 eV around this guest, so its cell is no longer quite the one that other guests met."]}}, {"cell": 2, "solution_energy_eV": {"r²SCAN": 2.32, "PBEsol": 1.87, "RPBE": 2.51}, "barrier_eV": {"r²SCAN": 2.01, "PBEsol": 2.13, "RPBE": 2.05}, "top_over_the_element_eV": {"r²SCAN": 4.33, "PBEsol": 4.0, "RPBE": 4.57}, "end_over_start_eV": {"r²SCAN": 1.52, "PBEsol": 1.78, "RPBE": 1.58}, "log10_of_the_hop's_rate_per_s": {"100 °C": {"r²SCAN": -14.3, "PBEsol": -15.9, "RPBE": -14.9, "spread": 1.6}, "400 °C": {"r²SCAN": -1.9, "PBEsol": -2.8, "RPBE": -2.2, "spread": 0.9}}, "in_r²SCAN": {"start's_distance_from_the_void_Å": 0.4, "at_the_start": {"neighbours": {"N": {"count": 2, "shortest_Å": 2.09, "mean_Å": 2.13}, "O": {"count": 4, "shortest_Å": 2.13, "mean_Å": 2.19}, "Ti": {"count": 8, "shortest_Å": 2.55, "mean_Å": 2.91}}, "charge_e": 1.15, "volume_Å³": 13.9, "moment_μB": 0.2, "cell's_moment_μB": 0.7}, "host_atoms_displaced_over_1_Å_at_the_start": {}, "rise_in_the_cell's_pressure_on_insertion_GPa": 1.19, "estimated_change_at_a_relaxed_volume_eV": {"solution_energy": -0.03, "barrier": -0.01}, "at_the_top": {"neighbours": {"O": {"count": 4, "shortest_Å": 2.03, "mean_Å": 2.13}, "Ti": {"count": 6, "shortest_Å": 2.52, "mean_Å": 2.79}}, "charge_e": 0.48, "volume_Å³": 18.7, "moment_μB": 0.5, "cell's_moment_μB": 0.3, "moment's_size_in_each_method_μB": {"r²SCAN": 0.4, "PBEsol": 0.0, "RPBE": 0.0}}, "moving_most_across_the_top": "Ti, 3.3 Å from the guest", "at_the_end": {"neighbours": {"O": {"count": 4, "shortest_Å": 2.05, "mean_Å": 2.13}, "Ti": {"count": 7, "shortest_Å": 2.52, "mean_Å": 2.85}}, "charge_e": 0.61, "volume_Å³": 17.2, "moment_μB": 0.0, "cell's_moment_μB": 0.9}, "jump_Å": 2.49, "neighbours_left_behind": 9, "other_atoms_that_moved_over_1_Å": [], "band": [[0.0, 0.0], [0.1, 0.39], [0.5, 1.29], [0.8, 1.38], [1.0, 1.29], [1.3, 1.58], [1.6, 1.82], [1.9, 1.71], [2.0, 2.04], [2.3, 1.71], [2.5, 1.52]], "other_bands'_tops_eV": ["2.10", "2.72 (unfinished)", "2.81 (unfinished)", "2.82 (unfinished)"], "moved_with_spin": false, "rise_in_the_cell's_pressure_from_start_to_top_GPa": 0.14}}, {"cell": 2, "solution_energy_eV": {"r²SCAN": 2.38, "PBEsol": 2.11, "RPBE": 2.52}, "barrier_eV": {"r²SCAN": 1.07, "PBEsol": 0.78, "RPBE": 0.9}, "top_over_the_element_eV": {"r²SCAN": 3.45, "PBEsol": 2.89, "RPBE": 3.43}, "end_over_start_eV": {"r²SCAN": 0.53, "PBEsol": 0.33, "RPBE": 0.64}, "log10_of_the_hop's_rate_per_s": {"100 °C": {"r²SCAN": -1.5, "PBEsol": 2.4, "RPBE": 0.7, "spread": 3.9}, "400 °C": {"r²SCAN": 5.1, "PBEsol": 7.3, "RPBE": 6.4, "spread": 2.2}}, "in_r²SCAN": {"start's_distance_from_the_void_Å": 0.9, "at_the_start": {"neighbours": {"N": {"count": 2, "shortest_Å": 2.13, "mean_Å": 2.18}, "O": {"count": 2, "shortest_Å": 2.04, "mean_Å": 2.1}, "Ti": {"count": 9, "shortest_Å": 2.54, "mean_Å": 2.9}}, "charge_e": 0.3, "volume_Å³": 17.7, "moment_μB": 0.0, "cell's_moment_μB": 0.7}, "host_atoms_displaced_over_1_Å_at_the_start": {"O": 1}, "rise_in_the_cell's_pressure_on_insertion_GPa": 1.52, "estimated_change_at_a_relaxed_volume_eV": {"solution_energy": -0.05, "barrier": 0.0}, "at_the_top": {"neighbours": {"N": {"count": 2, "shortest_Å": 2.1, "mean_Å": 2.15}, "O": {"count": 3, "shortest_Å": 2.02, "mean_Å": 2.1}, "Ti": {"count": 9, "shortest_Å": 2.54, "mean_Å": 3.1}}, "charge_e": 1.25, "volume_Å³": 14.5, "moment_μB": 0.1, "cell's_moment_μB": 0.1}, "moving_most_across_the_top": "the guest", "at_the_end": {"neighbours": {"N": {"count": 2, "shortest_Å": 2.11, "mean_Å": 2.21}, "O": {"count": 4, "shortest_Å": 2.1, "mean_Å": 2.2}, "Ti": {"count": 8, "shortest_Å": 2.48, "mean_Å": 2.99}}, "charge_e": 1.25, "volume_Å³": 13.1, "moment_μB": 0.0, "cell's_moment_μB": 1.2}, "jump_Å": 2.2, "neighbours_left_behind": 6, "other_atoms_that_moved_over_1_Å": [], "band": [[0.0, 0.0], [0.3, 0.24], [0.4, 0.39], [0.7, 0.28], [0.8, 0.31], [0.9, 0.7], [1.4, 1.02], [1.7, 0.63], [1.8, 0.75], [2.1, 0.56], [2.2, 0.51]], "band's_warnings": ["neb_end_point"], "other_bands'_tops_eV": ["1.02", "1.15", "1.38 (unfinished)", "1.39 (unfinished)", "1.80 (unfinished)", "1.81 (unfinished)"], "moved_with_spin": false, "rise_in_the_cell's_pressure_from_start_to_top_GPa": -0.07}}, {"cell": 3, "solution_energy_eV": {"PBEsol": 1.89, "RPBE": 2.16}, "barrier_eV": {"PBEsol": 1.3, "RPBE": 1.39}, "top_over_the_element_eV": {"PBEsol": 3.19, "RPBE": 3.55}, "end_over_start_eV": {"PBEsol": 0.84, "RPBE": 0.9}, "log10_of_the_hop's_rate_per_s": {"100 °C": {"r²SCAN": -9.8, "PBEsol": -4.7, "RPBE": -5.9, "spread": 5.1}, "400 °C": {"r²SCAN": 0.6, "PBEsol": 3.4, "RPBE": 2.7, "spread": 2.8}}, "in_r²SCAN": {"start's_distance_from_the_void_Å": 0.9, "at_the_start": {"neighbours": {"O": {"count": 4, "shortest_Å": 2.04, "mean_Å": 2.25}, "Ti": {"count": 10, "shortest_Å": 2.55, "mean_Å": 3.01}}, "charge_e": 0.0, "volume_Å³": 19.5, "moment_μB": 0.0, "cell's_moment_μB": 0.8}, "host_atoms_displaced_over_1_Å_at_the_start": {"N": 1, "O": 6}, "rise_in_the_cell's_pressure_on_insertion_GPa": 1.98, "estimated_change_at_a_relaxed_volume_eV": {"solution_energy": -0.08, "barrier": -0.03}, "at_the_top": {"neighbours": {"N": {"count": 1, "shortest_Å": 2.21, "mean_Å": 2.21}, "O": {"count": 3, "shortest_Å": 2.04, "mean_Å": 2.14}, "Ti": {"count": 9, "shortest_Å": 2.42, "mean_Å": 2.96}}, "charge_e": 0.39, "volume_Å³": 17.2, "moment_μB": 0.0, "atoms_near": "O -1.79 0.41 -0.90; O 0.64 1.39 1.37; N -1.24 -0.62 1.72; O -0.71 -2.04 -0.84; Ti -1.00 2.21 -0.02; Ti 0.79 -2.38 0.38; Ti -2.29 -1.25 0.20; Ti 2.55 0.12 0.77; N 1.66 -1.37 1.91; Ti 0.18 -0.15 2.96; Ti 2.49 -0.76 -1.93; Ti 1.03 1.87 -2.46; O 1.00 0.06 -3.22; Ti 1.80 2.89 0.32; Ti -2.01 1.50 -2.46; N -0.60 2.90 -1.90; N 1.98 -2.71 -1.13"}, "moving_most_across_the_top": "the guest", "at_the_end": {"neighbours": {"N": {"count": 2, "shortest_Å": 2.19, "mean_Å": 2.26}, "O": {"count": 3, "shortest_Å": 2.07, "mean_Å": 2.25}, "Ti": {"count": 10, "shortest_Å": 2.56, "mean_Å": 3.06}}, "charge_e": 0.41, "volume_Å³": 17.4, "moment_μB": 0.0, "cell's_moment_μB": 0.2}, "jump_Å": 2.65, "neighbours_left_behind": 7, "other_atoms_that_moved_over_1_Å": ["Ti 1.0"], "band": [[0.0, 0.0], [0.3, 0.3], [0.5, 0.32], [0.6, 0.43], [0.8, 0.77], [1.3, 0.92], [1.5, 0.77], [1.6, 1.13], [2.2, 1.61], [2.5, 1.36], [2.6, 1.18]], "other_bands'_tops_eV": ["1.87 (unfinished)", "2.01 (unfinished)", "2.14 (unfinished)", "2.68 (unfinished)"], "moved_with_spin": false, "rise_in_the_cell's_pressure_from_start_to_top_GPa": 0.32}}, {"cell": 3, "doubts": ["Some of these results are doubtful; see the notes after them."], "solution_energy_eV": {"PBEsol": 0.2, "RPBE": 1.03}, "barrier_eV": {"r²SCAN": 1.64, "PBEsol": 2.03, "RPBE": 1.49}, "top_over_the_element_eV": {"PBEsol": 2.23, "RPBE": 2.52}, "end_over_start_eV": {"r²SCAN": 1.06, "PBEsol": 1.58, "RPBE": 1.18}, "log10_of_the_hop's_rate_per_s": {"100 °C": {"r²SCAN": -9.3, "PBEsol": -14.5, "RPBE": -7.3, "spread": 7.2}, "400 °C": {"r²SCAN": 0.9, "PBEsol": -2.1, "RPBE": 2.0, "spread": 4.1}}, "host_settled_by_eV": {"r²SCAN": 0.41}, "in_r²SCAN": {"start's_distance_from_the_void_Å": 1.8, "at_the_start": {"neighbours": {"N": {"count": 3, "shortest_Å": 2.0, "mean_Å": 2.17}, "O": {"count": 2, "shortest_Å": 2.09, "mean_Å": 2.15}, "Ti": {"count": 8, "shortest_Å": 2.64, "mean_Å": 2.95}}, "charge_e": 0.98, "volume_Å³": 14.9, "moment_μB": 0.0, "cell's_moment_μB": 0.8, "atoms_near": "N -0.66 -0.82 1.70; N -1.22 -0.69 -1.54; O 1.95 0.34 0.67; O -0.65 1.75 -1.21; N 1.52 -1.06 -1.56; Ti -1.71 -2.01 0.02; Ti -2.47 0.87 -0.66; Ti -0.04 2.87 0.32; Ti 2.57 0.51 -1.26; O 1.73 2.25 -0.81; Ti -1.52 1.23 2.22; Ti 0.16 -2.24 -2.11; Ti -0.60 0.75 -2.99; Ti 1.88 1.34 2.31; O -3.11 -0.90 0.63; O 1.47 0.91 -3.02; O -0.46 -3.44 -0.67; N 2.36 -2.52 0.80"}, "host_atoms_displaced_over_1_Å_at_the_start": {"N": 4, "O": 5, "Ti": 6}, "rise_in_the_cell's_pressure_on_insertion_GPa": -0.21, "estimated_change_at_a_relaxed_volume_eV": {"solution_energy": 0.01, "barrier": -0.1}, "at_the_top": {"neighbours": {"N": {"count": 2, "shortest_Å": 1.96, "mean_Å": 2.03}, "O": {"count": 1, "shortest_Å": 2.22, "mean_Å": 2.22}, "Ti": {"count": 8, "shortest_Å": 2.51, "mean_Å": 2.95}}, "charge_e": 0.25, "volume_Å³": 19.2, "moment_μB": 0.0}, "moving_most_across_the_top": "Ti, 3.0 Å from the guest", "at_the_end": {"neighbours": {"N": {"count": 2, "shortest_Å": 1.92, "mean_Å": 2.0}, "O": {"count": 1, "shortest_Å": 2.17, "mean_Å": 2.17}, "Ti": {"count": 9, "shortest_Å": 2.52, "mean_Å": 3.1}}, "charge_e": 0.44, "volume_Å³": 19.2, "moment_μB": 0.0, "cell's_moment_μB": 0.7}, "jump_Å": 2.09, "neighbours_left_behind": 7, "other_atoms_that_moved_over_1_Å": ["Ti 1.7", "N 1.0"], "band": [[0.0, 0.0], [0.0, 0.12], [0.1, 0.73], [0.6, 0.85], [1.1, 1.17], [1.5, 1.29], [1.8, 1.25], [2.0, 1.58], [1.9, 0.69], [2.0, 1.04], [2.1, 0.97]], "band's_warnings": ["neb_end_point"], "other_bands'_tops_eV": ["2.99 (unfinished)", "6.20 (unfinished)", "2.61 (unfinished)"], "moved_with_spin": false, "rise_in_the_cell's_pressure_from_start_to_top_GPa": 1.26}, "notes_on_the_results": {"doubts": ["The motion across the top is chiefly that of other atoms, so the barrier of the hopping atom's own step may differ.", "The host settled by 0.4 eV around this guest, so its cell is no longer quite the one that other guests met."]}}], "run_times": ["a search for paths on the learned potential PET-MAD-S 1.6 (121 atoms): 10,616 s on 16 vCPUs (AMD EPYC).", "r²SCAN relaxations and elastic bands in our DFT code, for a guest in a void, 18 runs (121 atoms): 59 to 148 s each on one H200.", "searches for saddles and their ends with a learned potential, and not DFT, 10 runs (121 atoms): 73 to 214 s each on one shared H100.", "a search for paths on the learned potential PET-MAD-S 1.6, 4 runs (121 atoms): 2,323 to 3,703 s each on 4 vCPUs (AMD EPYC, AMD EPYC 9755).", "r²SCAN relaxations and elastic bands in our DFT code, for a guest in a void, 4 runs (121 atoms): 18 to 83 s each on one H100.", "searches for lower electronic states, and single points in r²SCAN, PBEsol and RPBE, in our DFT code, 2 runs (121 atoms): 153 to 197 s each on one H100.", "searches for lower electronic states, and single points in r²SCAN, PBEsol and RPBE, in our DFT code, 10 runs (120 to 121 atoms): 40 to 194 s each on one H200.", "r²SCAN relaxation of an element's crystal in our DFT code (1 atoms): 20 s on 8 vCPUs (AMD EPYC).", "PBEsol relaxation of an element's crystal in our DFT code (1 atoms): 17 s on 8 vCPUs (AMD EPYC).", "RPBE relaxation of an element's crystal in our DFT code (1 atoms): 15 s on 8 vCPUs (Intel Xeon)."]}